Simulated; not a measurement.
{"film": "amorphous In–Zn oxide (In:Zn = 1:1)", "defect": "one H in an oxygen vacancy", "method": "Plane-wave PAW DFT in VASP 6.6.1, with the potentials In_d, Ga_d_GW, Zn, O and H, at 450 eV, in a periodic amorphous cell of about 72 metal atoms, made self-consistent at the one k-point (¼, ¼, ¼). Each run begins with a rough one in PBEsol, which in a charged cell gives a BRMIX warning, as it starts from neutral atoms. Every run is a single point at a structure that r²SCAN relaxed in our DFT code, in a cell that a learned potential had quenched. A defect's structure is a minimum from a search about one site. It needn't be the lowest there, nor its charge the stable one. The cell has one defect for about 100 O, and a uniform background cancels any charge. Its O are matched to the perfect film's by the least movement, which also names any vacant site, and a distance from the defect is from the nearest of that site and its H. r²SCAN and LAK are meta-GGAs, and HSE06 is a screened hybrid. A quadrupole coupling, as NMR sees it, is C_Q = eQV_zz/h, where V_zz is the largest principal value in size of the electric field gradient at the nucleus, with the atoms at rest and no spin. η is that tensor's asymmetry, from 0 to 1, and near 1 the sign of C_Q means little. Q is 2.85783 for ²H, −25.58 for ¹⁷O, 772 for ¹¹⁵In, 107 for ⁷¹Ga and 122 for ⁶⁷Zn, in mb (Pyykkö, Mol. Phys. 116, 1328, 2018), the last good to 8%. The cores are frozen, so their polarisation is left out. The atoms described are any H, any hydroxyl's O, the nearest metal to any H on metal and, where electrons are trapped, the nearby metal or pair of metals whose spheres gain most s electrons in r²SCAN. Beside an H, those must also match the metals that hold the electrons in our DFT code. If that leaves no O or no metal, the most changed one is added, which is that within 4 Å whose 1s level the defect moves most, up or down. In, Ga and Zn count as bonded to O within 2.65, 2.35 and 2.5 Å, and to H within 2.45, 2.2 and 2.25, and H to O within 1.3.", "film's_making": "The film is modelled by 7 cubic, periodic and stoichiometric cells of 162 atoms, with no surface and no hydrogen of their own. A learned potential cooled each from a melt, at 10 K/ps from 1,900 to 700 K, at no pressure. 5 more of this film's cells were dropped for beginning to crystallise. r²SCAN relaxed the cells to zero pressure, though a cube keeps a shear stress of about 1 GPa, and aged them: it put a vacancy (neutral, and +2) or a proton at each O, or a hydride beside each metal atom, relaxed, undid that and relaxed again, and kept any form that was over 0.04 eV lower with no O–O or metal–metal bond. A wider search can still find lower ones. A sputtered or ALD film isn't made so, and its structure may differ.", "known_errors": "Against PySCF's r²SCAN with all electrons in 11 small molecules, the gradients at In, Ga and Zn were on average 10 to 12% too small with the usual potentials, and 2 to 4% with semicore ones, which free the next s and p shells. With either they were about 4% too small at O, and 3% too large at H. In four cells of amorphous InGaZnO₄, semicore potentials raised In's by 10%, Ga's by 9% and Zn's by 4%. No value here is corrected for that. In five defects' cells with the usual potentials, a cutoff of 600 eV or four k-points moved an element's in r²SCAN by under 1% on average. No larger cell was tried, and no second code has repeated a film.", "lab_check": "Against seven measured couplings of Zn, Ga and O in crystalline oxides and hydroxides, r²SCAN's median miss was 20%, which misses our bar of 15%, LAK's 20% and HSE06's 18%. r²SCAN's were 20 to 26% too small at three Ga, 43% at the one Zn, and up to 17% too large at three O. With semicore potentials, which we tried afterwards, its median miss was 18%. We found none at In or H, or in a film.", "series": "Quadrupole couplings: single H atoms in oxygen vacancies in amorphous In–Zn oxide (In:Zn = 1:1)", "cell": {"name": "cell 2, site 135", "atoms_with_no_defect": "In36 Zn36 O90", "side_Å": 12.77, "film's_density_g/cm³": 6.32}, "charge": "+1", "hydrogen_is": "H on metal", "metals_about_the_vacant_site_in_the_perfect_film": "In4", "atoms_within_4_Å_of_the_defect_or_described_below,_by_their_numbers_in_this_cell,_xyz_in_Å": "the vacant site: -0.28 -0.07 0.21; H 161: 0.00 0.00 0.00; In 6: 1.73 0.52 0.47; In 34: -0.54 -0.84 -1.83; In 5: -0.62 -1.63 1.76; In 4: -1.30 2.05 -0.01; O 77: -1.42 -2.11 -0.20; O 74: -1.80 1.20 1.79; O 80: 1.59 -1.67 1.05; O 139: 0.76 2.48 -0.14; O 149: -1.63 0.94 -1.84; O 137: 1.22 -1.90 -2.11; O 130: 2.92 0.85 -1.21; Zn 47: 1.43 2.21 -1.98; Zn 57: 1.71 -2.83 -0.50; O 132: 2.21 0.84 2.39; O 81: 0.81 0.65 -3.25; O 117: 0.05 -0.87 3.60; Zn 38: 2.48 -0.39 -2.67; O 152: -2.69 -1.60 2.61; In 0: -3.61 -2.11 0.10", "nuclei": [{"nucleus": "²H of atom 161", "is": "an H on metal", "neighbours_(and_how_many_O_each_metal_has)": "In at 1.87 Å (4 O), In at 2.08 Å (5 O), In at 2.43 Å (5 O); nearest O at 2.54 and 2.55 Å", "C_Q_MHz": {"r²SCAN": 0.038, "LAK": 0.039, "HSE06": 0.039}, "η": {"r²SCAN": 0.14, "LAK": 0.13, "HSE06": 0.17}}, {"nucleus": "¹⁷O of atom 74", "is": "the most changed O within 4 Å", "neighbours_(and_how_many_O_each_metal_has)": "In at 2.05 Å (5 O), In at 2.09 Å (5 O), In at 2.17 Å (6 O)", "from_the_defect_Å": 2.53, "in_the_perfect_film": "In at 2.05 Å (5 O), In at 2.05 Å (5 O), In at 2.08 Å (6 O)", "moved_from_there_Å": 0.38, "in_the_perfect_film_in_r²SCAN": {"C_Q_MHz": 4.73, "η": 0.5}, "C_Q_MHz": {"r²SCAN": -3.52, "LAK": -3.23, "HSE06": -3.8}, "η": {"r²SCAN": 0.54, "LAK": 0.48, "HSE06": 0.57}}, {"nucleus": "¹¹⁵In of atom 6", "is": "the nearest metal to an H on metal", "neighbours": "O at 2.01, 2.08, 2.27 and 2.28 Å; H at 1.87 Å; nearest metal Zn at 2.99 Å", "from_the_defect_Å": 1.87, "in_the_perfect_film": "O at 2.01, 2.07, 2.10, 2.24 and 2.35 Å; nearest metal Zn at 2.99 Å", "moved_from_there_Å": 0.05, "in_the_perfect_film_in_r²SCAN": {"C_Q_MHz": 232, "η": 0.92}, "C_Q_MHz": {"r²SCAN": -239, "LAK": -236, "HSE06": -254}, "η": {"r²SCAN": 0.92, "LAK": 0.93, "HSE06": 0.9}}], "other_atoms_within_4_Å": {"columns": "the atom (and its neighbours), its distance from the defect in Å, C_Q in MHz in the perfect film in r²SCAN, the same here in r²SCAN, LAK and HSE06, and η here in r²SCAN", "rows": ["In 34 (5 O and 1 H, was 5 O) 2.08 182 -274 -272 -291 0.32", "In 5 (5 O, was 6 O) 2.23 -187 -211 -210 -223 0.55", "In 4 (5 O and 1 H, was 5 O) 2.36 176 159 158 167 0.48", "O 77 (In4) 2.38 -0.75 2.05 -1.92 2.23 0.94", "O 80 (In2Zn2) 2.54 -1.22 -1.78 -1.73 -1.88 0.78", "O 139 (In3Zn) 2.60 1.92 1.68 1.55 1.88 0.26", "O 149 (In3Zn) 2.63 2.38 2.66 2.49 2.83 0.96", "O 137 (InZn3) 3.09 -1.10 -1.16 -1.04 -1.30 0.20", "O 130 (InZn3) 3.27 -4.27 -3.86 -3.61 -4.09 0.86", "Zn 47 (5 O) 3.30 12.0 -11.8 -12.2 -12.3 0.43", "Zn 57 (4 O) 3.34 21.3 24.3 24.8 24.7 0.24", "O 132 (In3Zn) 3.36 -3.93 -3.81 -3.55 -4.08 0.62", "O 81 (In3Zn2, was In2Zn2) 3.41 3.00 -2.20 -2.06 -2.30 0.74", "O 117 (In2Zn2) 3.50 -4.07 -4.29 -4.02 -4.54 0.66", "Zn 38 (4 O) 3.67 19.3 22.2 22.6 22.6 0.82", "O 152 (In2Zn) 3.73 3.33 -3.37 -3.26 -3.53 0.81", "In 0 (5 O) 3.91 244 210 208 219 0.23"]}, "run_times": ["r²SCAN ground state, with core levels and field gradients, in VASP, 2 runs (162 atoms): 506 to 1,083 s each on 16 vCPUs (AMD EPYC).", "LAK ground state, with core levels and field gradients, in VASP (162 atoms): 589 s on 16 vCPUs (AMD EPYC).", "HSE06 ground state, with core levels and field gradients, in VASP (162 atoms): 3,424 s on 16 vCPUs (AMD EPYC)."]}